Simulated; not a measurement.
{"formula": "NiTi(PO4)2", "space_group": "R3", "property": "electric field gradients and quadrupole couplings", "method": {"name": "r²SCAN+U (U = 2.4 eV on Ni and 1.4 eV on Ti)", "program": "our DFT code", "known_error": "In our tests on 74 crystals, none a known magnet or with a U, 83 quadrupole couplings lay typically 10% from the measured ones, but small ones can be far off, and in four salts with nearly degenerate d orbitals Fe's Mössbauer splittings were mostly 1.6 to 3 times too large."}, "notes": ["The gradients are for atoms at rest. Vzz is the tensor's principal value of largest size. A coupling is the size of eQVzz/h, for the isotope's tabulated quadrupole moment Q (Stone, IAEA, INDC(NDS)-0833, 2021). A site's number counts its element's sites in the structure's order.", "The gradients are those of the magnetic state, whose order, uneven filling of the orbitals or slight distortion can give a site a gradient or an asymmetry that the structure's symmetry forbids. Where it makes a site's atoms differ, the largest is given. An NQR line leaves out the hyperfine field of that order, which would split it.", "The remaining notes are on the crystal's structure and ground state.", "In our tests on oxides of divalent Mn or Ni, the gap in r²SCAN with a U was mostly too narrow, by up to 1.8 eV.", "r²SCAN+U can choose the wrong magnetic order, or give one to a crystal that really has none."], "caution": "Some of these results are doubtful; see the notes after them.", "values": {"sites": {"Ni1": {"Vzz_1e21_V_per_m2": 0.129, "asymmetry": 0.0, "isotope": "61Ni", "quadrupole_coupling_size_MHz": 0.504, "highest_NQR_line_MHz": 0.252}, "Ni2": {"Vzz_1e21_V_per_m2": 0.59, "asymmetry": 0.0, "isotope": "61Ni", "quadrupole_coupling_size_MHz": 2.29, "highest_NQR_line_MHz": 1.15}, "Ni3": {"Vzz_1e21_V_per_m2": 0.121, "asymmetry": 0.0, "isotope": "61Ni", "quadrupole_coupling_size_MHz": 0.475, "highest_NQR_line_MHz": 0.238}, "Ti1": {"Vzz_1e21_V_per_m2": 0.25, "asymmetry": 0.0, "Vzz_axis": "along c", "isotope": "49Ti", "quadrupole_coupling_size_MHz": 1.49, "highest_NQR_line_MHz": 0.32}, "Ti2": {"Vzz_1e21_V_per_m2": 0.54, "asymmetry": 0.0, "Vzz_axis": "along c", "isotope": "49Ti", "quadrupole_coupling_size_MHz": 3.23, "highest_NQR_line_MHz": 0.692}, "Ti3": {"Vzz_1e21_V_per_m2": 0.62, "asymmetry": 0.0, "Vzz_axis": "along c", "isotope": "49Ti", "quadrupole_coupling_size_MHz": 3.7, "highest_NQR_line_MHz": 0.794}, "P1": {"Vzz_1e21_V_per_m2": -2.49, "asymmetry": 0.8}, "P2": {"Vzz_1e21_V_per_m2": -3.61, "asymmetry": 0.25}, "O1": {"Vzz_1e21_V_per_m2": 9.78, "asymmetry": 0.04, "isotope": "17O", "quadrupole_coupling_size_MHz": 6.05, "highest_NQR_line_MHz": 1.82}, "O2": {"Vzz_1e21_V_per_m2": 9.97, "asymmetry": 0.09, "isotope": "17O", "quadrupole_coupling_size_MHz": 6.17, "highest_NQR_line_MHz": 1.85}, "O3": {"Vzz_1e21_V_per_m2": 9.65, "asymmetry": 0.7, "isotope": "17O", "quadrupole_coupling_size_MHz": 5.97, "highest_NQR_line_MHz": 1.66}, "O4": {"Vzz_1e21_V_per_m2": 9.64, "asymmetry": 0.79, "isotope": "17O", "quadrupole_coupling_size_MHz": 5.96, "highest_NQR_line_MHz": 1.63}, "O5": {"Vzz_1e21_V_per_m2": 9.47, "asymmetry": 0.19, "isotope": "17O", "quadrupole_coupling_size_MHz": 5.86, "highest_NQR_line_MHz": 1.75}, "O6": {"Vzz_1e21_V_per_m2": 9.57, "asymmetry": 0.04, "isotope": "17O", "quadrupole_coupling_size_MHz": 5.92, "highest_NQR_line_MHz": 1.78}, "O7": {"Vzz_1e21_V_per_m2": 10.2, "asymmetry": 0.54, "isotope": "17O", "quadrupole_coupling_size_MHz": 6.31, "highest_NQR_line_MHz": 1.8}, "O8": {"Vzz_1e21_V_per_m2": 9.72, "asymmetry": 0.67, "isotope": "17O", "quadrupole_coupling_size_MHz": 6.02, "highest_NQR_line_MHz": 1.68}}}, "structure": {"cell": {"a": 8.543, "c": 20.365}, "sites": [["Ni", "3a", 0, 0, 0], ["Ni", "3a", 0, 0, 0.1381], ["Ni", "3a", 0, 0, 0.4992], ["Ti", "3a", 0, 0, 0.3527], ["Ti", "3a", 0, 0, 0.6427], ["Ti", "3a", 0, 0, 0.8556], ["P", "9b", 0.0379, 0.6681, 0.4149], ["P", "9b", 0.0387, 0.3714, 0.9121], ["O", "9b", 0.0062, 0.1923, 0.3073], ["O", "9b", 0.0044, 0.8109, 0.8096], ["O", "9b", 0.0196, 0.1822, 0.9234], ["O", "9b", 0.0177, 0.8373, 0.4236], ["O", "9b", 0.1303, 0.4626, 0.8504], ["O", "9b", 0.1592, 0.6924, 0.3556], ["O", "9b", 0.1659, 0.6895, 0.7357], ["O", "9b", 0.1641, 0.4907, 0.2425]], "relaxed_in": "r²SCAN+U (U = 2.4 eV on Ni and 1.4 eV on Ti)", "starting_structure": "a calculated one from the Materials Project"}, "ground_state": {"method": "r²SCAN+U", "program": "our DFT code", "energy_above_hull_meV_per_atom": 23, "magnetic_order": "antiferromagnetic"}, "notes_on_the_results": {"notes": ["The gradient at Ni1, Ni2 and Ni3 is less sure than the known error says. In our repeats of gradients over 0.3 × 10²¹ V/m² that passed our other checks, our DFT code's and VASP's sizes differed by over a quarter at 17 of 48 sites of Ni and 12 of 44 of Ir, against 4% of all others.", "Where the asymmetry is near 1, Vzz's sign and axis say little."]}, "run_times": {"this_property": ["Our DFT code, r²SCAN+U single point with electric field gradients (72 atoms, 49 k-points, spin-polarised): 2.3 min on 16 vCPUs (AMD EPYC)."]}}